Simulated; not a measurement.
{"formula": "LuZn2", "space_group": "Imma", "property": "electric field gradients and quadrupole couplings", "method": {"name": "r²SCAN", "program": "dft", "known_error": "In our tests on 74 crystals, 83 quadrupole couplings of various elements lay typically 10% from the measured ones, and within 25% four times in five, though small ones can be far off."}, "notes": ["The gradients are for atoms at rest. Vzz is the tensor's principal value of largest size. A coupling is the size of eQVzz/h, for the isotope's tabulated quadrupole moment Q (Stone, IAEA, INDC(NDS)-0833, 2021).", "Spin–orbit coupling is left out, which can move the gradients at and beside Lu. In our tests it moved some heavy elements' by next to nothing, and Bi's in Bi₂Se₃ by over half."], "caution": "Some of these results are doubtful; see the notes after them.", "values": {"sites": {"Lu": {"Vzz_1e21_V_per_m2": -8.6, "asymmetry": 0.44, "isotope": "175Lu", "quadrupole_coupling_size_MHz": 726, "highest_NQR_line_MHz": 152}, "Zn": {"Vzz_1e21_V_per_m2": 5.38, "asymmetry": 0.01, "Vzz_axis": "along b", "isotope": "67Zn", "quadrupole_coupling_size_MHz": 15.9, "highest_NQR_line_MHz": 4.76}}}, "structure": {"cell": {"a": 4.355, "b": 6.825, "c": 7.47}, "sites": [["Lu", "4e", 0, 0.25, 0.027], ["Zn", "8h", 0, 0.0391, 0.6659]], "relaxed_in": "r²SCAN", "starting_structure": "a calculated one from the Materials Project"}, "ground_state": {"method": "r²SCAN", "program": "dft", "energy_above_hull_meV_per_atom": 0, "magnetic_order": "none"}, "notes_on_the_results": {"notes": ["Among the atoms of Zn, Vzz lies along 2 different directions.", "At Lu, a coarser mesh of k-points may change the gradient by up to a quarter, or by 0.04 × 10²¹ V/m² where it is small."]}, "run_times": {"this_property": ["r²SCAN single point with electric field gradients, 2 runs (6 atoms): 18 s (2,048 k-points) and 24 s (3,600 k-points) on 16 vCPUs (AMD EPYC)."]}}